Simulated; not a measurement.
{"formula": "Nb2O5", "space_group": "C2", "property": "surface energy and band edges", "of": {"face": "(0 0 1)", "termination": "O, with Nb at 1.68 Å beneath it as cut"}, "method": {"name": "r²SCAN on a slab, with HSE06 for the band edges that are marked so", "program": "dft", "known_error": "In our tests on ten faces, ionisation energies were on average 0.4 eV off in HSE06 and 0.8 in r²SCAN, and up to 1.1 and 1.7 too low (MgO), and seven faces' affinities 0.3 and 0.4 eV off on average, and up to 0.9 and 1.2; the surface energy is untested."}, "notes": ["The cut isn't flat, but goes round some atoms.", "The cut breaks 12.8 Nb–O (2.01 Å) bonds per nm², for the two new faces together.", "The slab is bare and stoichiometric. A learned potential (PET-OMat) chose its cut and starting positions, from which r²SCAN relaxed it, with its middle held. A reconstruction may have been missed.", "The remaining notes are on the crystal's structure and ground state.", "The gap in r²SCAN is typically 20 to 30% too narrow, by our tests."], "caution": "Some of these results are doubtful; see the notes after them.", "values": {"surface_energy_J_per_m2": 0.42, "ionisation_energy_eV": 8.96, "electron_affinity_eV": 6.65, "ionisation_energy_hse06_eV": 9.72, "electron_affinity_hse06_eV": 6.45, "gap_at_face_eV": 2.31, "tensile_surface_stress_averaged_over_directions_N_per_m": 1.6, "outer_atoms_move_out_from_slab_middle_A": {"O": -0.23}}, "measured": ["Measured on Nb2O5 (phase not stated): electron affinity 4.25 eV (from conduction band minimum versus vacuum).", "Measured on Nb2O5 (phase not stated): electron affinity 4.25 eV.", "Measured on Nb2O5 (phase not stated): ionisation energy 7.79 eV."], "structure": {"cell": {"a": 6.089, "b": 5.152, "c": 5.763, "beta": 118.44}, "sites": [["Nb", "4c", 0.1908, 0, 0.7944], ["O", "2a", 0, 0.2421, 0], ["O", "4c", 0.0765, 0.6739, 0.8529], ["O", "4c", 0.1758, 0.0224, 0.4633]], "relaxed_in": "r²SCAN", "starting_structure": "a calculated one from the Materials Project", "slab": {"atoms": 28, "thickness_A": 20.3, "surface_cell": {"a": 3.99, "b": 3.99, "gamma": 99.5}}}, "ground_state": {"method": "r²SCAN", "program": "dft", "energy_above_hull_meV_per_atom": 354, "magnetic_order": "none"}, "notes_on_the_results": {"notes": ["Relaxing moves O atoms by up to 1.2 Å, so the values are of a face that has rearranged, and may no longer end as it was cut.", "The remaining notes are on the crystal's structure and ground state.", "The crystal lies 354 meV per atom above another structure of this formula, a measured one (COD 1528678) in space group C2/c."]}, "run_times": {"this_property": ["The learned potential PET-OMat, first guess at the structure, which DFT may not use (7 atoms): 10 s on 4 vCPUs (Intel Xeon).", "The learned potential PET-OMat, screening and relaxations of candidate slabs, 2 runs (at most 128 atoms): 50 s (1 face) and 12 min (13 faces) on 16 vCPUs.", "r²SCAN relaxation in a fixed cell, 2 runs (25 k-points, cell with vacuum): 12 s (21 atoms, 8 steps) and 23 s (28 atoms, 6 steps) on 16 vCPUs.", "r²SCAN single point, 3 runs: from 6 s (7 atoms, 180 k-points) to 22 s (21 atoms, 36 k-points, cell with vacuum) on 4 vCPUs (AMD EPYC), summing to 40 s.", "r²SCAN single point (28 atoms, 36 k-points, cell with vacuum): 12 s on 16 vCPUs (AMD EPYC).", "r²SCAN single point with band energies (28 atoms, 36 k-points, bands at 34 k-points, cell with vacuum): 24 s on 16 vCPUs (AMD EPYC).", "r²SCAN single point with band energies, 2 runs (7 atoms, bands at 1 k-point): 7 s (144 k-points) and 7 s (96 k-points) on 4 vCPUs (AMD EPYC).", "HSE06 single point with band energies (7 atoms, 144 k-points, bands at 3 k-points): 23 s on 16 vCPUs (AMD EPYC).", "HSE06 single point (21 atoms, 16 k-points, cell with vacuum): 57 s on 16 vCPUs (AMD EPYC).", "Together these used 4.1 vCPU-hours."]}}